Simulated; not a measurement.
{"formula": "BaCaGa4O8", "space_group": "Imm2", "property": "vacancy", "of": {"defect": "Ca vacancy", "charge": 0}, "method": {"name": "r²SCAN supercell, relaxed in a fixed cell", "program": "dft", "known_error": "In 25 pure metals the vacancy's energy was 0.3 eV from the measured one on average and up to 1.1 eV off, and five vacancies other than O's in compounds with a gap were 0.2 to 1.1 eV too low; no alloy or metallic compound was checked, and of magnetic compounds only two oxides, whose O vacancies were 0.3 and 0.9 eV too high."}, "notes": ["It is in a supercell of 84 atoms that repeats every 10.3 Å.", "In the compound the chemical potential of Ca is at most its element's, and wherever it is lower, the vacancy costs less by as much.", "Only the neutral defect was calculated, though in a crystal with a gap a charged one may cost less.", "The remaining notes are on the crystal's structure and ground state.", "The gap in r²SCAN is typically 20 to 30% too narrow, by our tests."], "caution": "Some of these results are doubtful; see the notes after them.", "values": {"formation_energy_with_its_atom_put_in_its_element_eV": 10.54, "element_as": "fcc Ca (space group Fm-3m)", "change_of_net_moment_muB": 0.0}, "structure": {"cell": {"a": 8.235, "b": 9.185, "c": 5.159}, "sites": [["Ba", "2a", 0, 0, 0], ["Ca", "2b", 0, 0.5, 0.4207], ["Ga", "8e", 0.2084, 0.3325, 0.9495], ["O", "4c", 0.1925, 0, 0.5633], ["O", "4d", 0, 0.3262, 0.0786], ["O", "8e", 0.2047, 0.3345, 0.5918]], "relaxed_in": "r²SCAN", "starting_structure": "a measured one from the Crystallography Open Database"}, "ground_state": {"method": "r²SCAN", "program": "dft", "energy_above_hull_meV_per_atom": 0, "magnetic_order": "none"}, "notes_on_the_results": {"notes": ["With no atom moved, it would take 12.47 eV in a run without spin, and perhaps far less with spin.", "Relaxing moves the nearest atoms: 6 O by between 0.34 Å inwards and 0.22 Å outwards. That counts only the distance from the site, and the whole move is up to 0.90 Å. The distances that shorten by 0.4 Å or more, to under 3.6 Å, are 1 O–O from 3.19 to 1.48 Å, 1 Ca–O from 3.75 to 3.35 Å, 4 Ga–O from 3.64 to 2.87 Å and 2 O–O from 4.34 to 3.58 Å.", "The crystal's gap in r²SCAN is 3.84 eV, and the vacancy leaves no level deep in it, and no free electrons or holes. Its empty levels lie down to about 0.2 eV under the conduction band, and its filled levels lie up to about 0.1 eV above the valence band.", "A learned potential (PET-OMat) gave DFT its first guess. It also pushed the atoms around this vacancy to look for other minima, and the lowest that it reached in that way led DFT to the form that counts. Such a search can miss a still lower one. Four further starting structures for DFT had a new bond between two of the vacancy's anions. Those gave no clearly lower form. Also relaxed: the same site from its first guess, 0.95 eV higher (its largest move is O's 0.29 Å); the same site from a starting structure with bonded anions, 1.50 eV higher (its largest move is O's 1.07 Å and its shortest new contact is O–O at 1.51 Å); the same site from a starting structure with bonded anions, 1.62 eV higher (its largest move is O's 1.93 Å, its shortest new contact is O–O at 1.48 Å and its highest filled level lies about 0.3 eV above the valence band); the same site from a starting structure with bonded anions, 2.40 eV higher."]}, "run_times": {"this_property": ["The learned potential PET-OMat, relaxations of a supercell with a vacancy (83 atoms, 1 defect position): 79 s on 16 vCPUs (AMD EPYC).", "r²SCAN relaxation in a fixed cell, 8 runs (6 k-points): from 33 s (84 atoms, 6 steps) to 63 s (83 atoms, spin-polarised, 6 steps) on 16 vCPUs (AMD EPYC), summing to 5.9 min.", "r²SCAN single point, 16 runs (83 atoms): from 23 s (6 k-points) to 68 s (6 k-points, spin-polarised) on 16 vCPUs (AMD EPYC), summing to 10 min.", "r²SCAN single point, 2 runs (14 atoms): 11 s (36 k-points) and 19 s (96 k-points) on 4 vCPUs (AMD EPYC).", "Together these used 4.7 vCPU-hours.", "Its runs, timed or not, include those on the perfect crystal, but not any shared ones behind its element's energy."]}}